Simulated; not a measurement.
{"formula": "UBi", "space_group": "Pm-3m", "property": "orbital make-up of the electronic states", "method": {"name": "r²SCAN+rVV10, with Löwdin's projections of the states", "program": "our DFT code", "known_error": "In our tests on 61 crystals, our DFT code and VASP agreed within 0.05 eV on a centre and 1 point on a share nine times in ten, but another choice of orbitals often changes a share by 10 to 60% of itself, and typically moves a centre by 0.1 eV, or by 0.3 for an early metal's d and 0.7 for a metal's p."}, "notes": ["Our DFT code projects the states on free atoms' orbitals, made orthogonal by Löwdin's method, and our own script averages over energy, so counts and shares are approximate.", "A shell's centre is the mean energy of the middle 80% of its filled states, over all its element's atoms, and its marks are the means around their 10% and 90% points. Its count includes its share of the bonds, so a formally empty shell has one too.", "Energies are from the Fermi level, and states are counted down to −12 eV, or −17 for U 6d, Bi 6s and Bi 6p. A shell may have gaps between its marks, so its centre is a mean and needn't be a level. Weight in a distant band can pull a mark far out, and the centre too.", "In reality the 5f states of U are much changed by spin–orbit coupling and by correlation, which are left out, so their figures are only a rough guide.", "Densities of states are of both spins, and are converged to about 5%, except beside narrow peaks and in dips. Those at the Fermi level are averaged over about 0.1 eV, so beside a steep edge they take in its tail.", "The rest of the states lies in shells that aren't named, such as most elements' outer s, or in no orbital, as between the atoms. Most metals' empty p shells aren't projected on, so their neighbours' counts and shares take in part of that weight.", "The d shell of U is wide enough to take in part of the neighbours' states, so its weight in the filled states and at the Fermi level can be too high.", "These states are calculated without spin–orbit coupling, which would split Bi 6p.", "The remaining notes are on the crystal's structure and ground state.", "A partly filled 5f shell has several states in r²SCAN, and a calculation can end in one that is up to 0.1 eV per atom above the lowest, with another gap and another ranking of the magnetic orders. In our tests, r²SCAN's volumes for metals with moments on uranium ran from 4% too small to 7% too large.", "DFT can miss strong correlation in the 5f bands of uranium, so the real states at the Fermi level may be quite different.", "r²SCAN+rVV10 can give a metal moments that are too large, or that the real one lacks, and can choose the wrong order."], "caution": "The crystal's structure or ground state is in some doubt; see the notes after the results.", "structure": {"cell": {"a": 3.826}, "sites": [["U", "1a", 0, 0, 0], ["Bi", "1b", 0.5, 0.5, 0.5]], "relaxed_in": "r²SCAN+rVV10", "starting_structure": "a calculated one from the Open Quantum Materials Database"}, "values": {"filled_shells": {"U 6d": {"electrons_per_atom": 2.6, "centre_eV": null, "lower_mark_eV": null, "upper_mark_eV": -0.6}, "U 5f": {"electrons_per_atom": 3.0, "centre_eV": -0.61, "lower_mark_eV": -1.6, "upper_mark_eV": -0.3}, "Bi 6s": {"electrons_per_atom": 1.5, "centre_eV": -10.84, "lower_mark_eV": -11.5, "upper_mark_eV": -8.7}, "Bi 6p": {"electrons_per_atom": 3.2, "centre_eV": -2.47, "lower_mark_eV": -4.2, "upper_mark_eV": -0.7}}, "states_at_the_fermi_level_per_eV_per_atom": 0.4, "mean_states_per_eV_per_atom_in_ranges_from_the_fermi_level": {"−1.5 to 0 eV": 1.58, "−0.3 to 0 eV": 0.59, "0 to 0.3 eV": 0.75, "0 to 1.5 eV": 1.76}, "shares_at_the_fermi_level_percent": {"U 5f": 70, "Bi 6p": 16, "U 6d": 10, "Bi 6s": 3, "the rest": 1}, "states_at_the_fermi_level_per_eV_per_atom_of_its_element": {"U 6d": 0.083, "U 5f": 0.55, "Bi 6s": 0.022, "Bi 6p": 0.13}}, "ground_state": {"method": "r²SCAN+rVV10", "program": "our DFT code", "energy_above_hull_meV_per_atom": 109, "magnetic_order": "ferromagnetic"}, "notes_on_the_results": {"notes": ["Part of U 6d lies far down, among the s bands, which pull its lower mark down to −8.6 eV, and can pull its centre too, which comes out at −2.49 eV, so neither is given as a value.", "Within 1.5 eV of the Fermi level the density of states, per eV and atom and averaged over about 0.1 eV, is highest (4.43) at +1.40 eV. Within 1.5 eV of the Fermi level it is lowest (0.34) at −0.05 eV.", "The remaining notes are on the crystal's structure and ground state.", "The crystal lies 109 meV per atom above another structure of this formula, in space group R-3m.", "The ground state's moments on uranium are the spins alone, without the orbital moments that spin–orbit coupling brings. The real moments on uranium, and their order, may be quite different, and in many such metals they vanish."]}, "run_times": {"this_property": ["Our DFT code, r²SCAN+rVV10 single point with density of states (2 atoms, 9×9×9 k-mesh, 17×17×17 k-mesh for the density of states, spin-polarised): 14 s on 4 vCPUs (AMD EPYC)."]}}